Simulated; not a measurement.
{"formula": "Y3Al5O12", "space_group": "Ia-3d", "property": "a dopant's or impurity's charge states, levels and formation energy", "of": {"defect": "C on Al's site", "site": ["Al", "24d", 0.375, 0, 0.25]}, "series": ["Guests on Al's site in Y3Al5O12 (Ia-3d)", "C on Al's site in different crystals"], "results": {"r²SCAN": {"method": {"name": "r²SCAN supercell at one k-point, searched from several starting structures in PBEsol, corrected for its size, and set against HSE06's band edges, with the energies of the states that are stable or nearly so from a larger supercell of 160 atoms", "program": "VASP 6.6.1 for the supercells and the alignment of the band edges, and our DFT code for the host's permittivities, gap in HSE06 and competing phases, with our own scripts for the search, the relaxations and the size correction", "known_error": "As it's run here, 16 levels of single donors were 0.12 eV from measured ones on average, or 39% of their mean depth. It gave no value for 4 more, which may be the harder ones. The tests of the method as it's run here weren't blind: the calculation, and our rules for which values count, were refined after results on those cases had been seen, though nothing was fitted to them. With earlier builds and no larger supercell, a blind test missed our pass mark on 20 donors, whose depths were 0.15 eV from measured ones on average (75% of the mean depth). Formation energies were checked only for 8 interstitial 3d metals in Si, and were 0.43 eV (16%) from measured ones on average, and mostly too low.", "formation_energies": "They are VASP's, all lowered by 0.24 eV, which is our DFT code's difference from it on single points at a charge of +1, each with its own elements. That is because VASP's PAW files here are lighter. At a charge of −1 the shifted energy still lies about 0.11 eV below our DFT code's."}, "values": {"host_band_gap_in_HSE06_eV": 6.25, "stable_charges": [1, -1], "further_charges_may_be_stable": true, "transition_levels": [{"charges": "+1/-1", "above_valence_band_eV": 4.98, "below_conduction_band_eV": 1.28}], "formation_energy_with_fermi_level_at_valence_band_top_eV": {"+1": -1.47, "0": 3.79, "-1": 8.48}, "formation_energy_with_fermi_level_in_mid_gap_eV": 1.66, "growth_for_these_energies": {"favours_the_defect": "most", "chemical_potentials_from_elements_at_0_K_eV": {"C": 0.0, "Al": -4.81}, "in_equilibrium_with": ["elemental C", "solid Y₂(CO₃)₃ (structure by analogy)", "solid Y₂O₂(CO₃) (structure by analogy)"]}, "capture_of_a_carrier": {"charge_before": -1, "captures": "hole", "zero_phonon_line_eV": 4.7, "relaxation_energy_eV": 2.68, "mean_phonon_energy_meV": 62, "huang_rhys_factor": 43.4, "classical_barrier_to_nonradiative_capture_eV": 0.38, "emission_peak_if_radiative_eV": 2.02, "emission_width_at_300_K_eV": 1.05}}, "bader_charges": {"method": "Bader's partition of r²SCAN's density in our DFT code, on VASP's structures and spins, in units of e. They are usually much smaller than formal charges.", "by_the_cell's_charge": {"+1": {"guest": 2.34, "atom_that_it_replaces": 2.57, "nearest_neighbours": [{"element": "O", "count": 3, "mean_charge": -1.36, "in_the_perfect_crystal": -1.64}]}, "−1": {"guest": 1.05, "atom_that_it_replaces": 2.57, "nearest_neighbours": [{"element": "O", "count": 2, "mean_charge": -1.38, "in_the_perfect_crystal": -1.64}]}}}, "second_code": {"method": "Our DFT code repeated the stable states in r²SCAN as single points on VASP's structures and spins, with its own PAW files and its own energies of the elements. It then searched each for a lower electronic state, with the spin free and the atoms held. The structures, the band edges, any change in a larger supercell and any hydrogen-like estimate are taken from the first calculation, so those aren't checked.", "levels_above_valence_band": {"(+1/−1)": {"VASP_eV": 4.98, "dft_eV": 5.03, "difference_as_percent_of_the_gap": 0.9}}, "formation_energy_from_the_elements_in_mid_gap": {"VASP_eV": 6.71, "dft_eV": 6.46, "difference_as_percent": -3.6}, "search_by_charge": {"+1": "It found no state more than 0.05 eV lower.", "−1": "It found no state more than 0.05 eV lower."}}, "g0w0": {"method": "Our DFT code ran G₀W₀ from r²SCAN, without spin–orbit coupling, on the host's own cell, with a k-mesh of 2×2×2, and on the defect's closed shells, with the supercell's 80 sites and one k-point. A closed shell's quasiparticle gives the level with the atoms held, and our own code corrects that for the cell's size, taking its charge as a point. VASP's energy of the relaxation that follows is added where an electron leaves, and subtracted where one arrives. A level that takes several electrons at once is the mean of its steps. These levels weren't converged in the cell's size or checked against measurements, and a d or f level can depend strongly on the functional from which G₀W₀ starts.", "host's_gap_eV": 7.38, "levels": {"(+1/−1)": {"r²SCAN's_level_as_percent_of_HSE06's_gap": 80, "G₀W₀'s_level_above_its_valence_band_eV": 5.65, "as_percent_of_its_gap": 77, "steps": [{"from_charge": 1, "to_charge": 0, "G₀W₀'s_level_with_the_atoms_held_eV": 7.25, "r²SCAN's_relaxation_energy_eV": 1.03, "change_in_a_larger_supercell_eV": -0.02}, {"from_charge": -1, "to_charge": 0, "G₀W₀'s_level_with_the_atoms_held_eV": 2.46, "r²SCAN's_relaxation_energy_eV": 2.68, "change_in_a_larger_supercell_eV": -0.03}]}}}}, "HSE06": {"method": {"name": "HSE06 supercell at one k-point, with the atoms relaxed from where r²SCAN left them after a search in PBEsol, and corrected for its size, with r²SCAN's changes of energy in a larger supercell of 160 atoms", "program": "Our DFT code, after the semilocal runs in VASP 6.6.1, with our own scripts for the search, the relaxations and the size correction", "known_error": "As it's run here, 19 levels of single donors were 0.10 eV from measured ones on average, or 32% of their mean depth. It gave no value for 1 more, which may be the harder ones. The tests of the method as it's run here weren't blind: the calculation, and our rules for which values count, were refined after results on those cases had been seen, though nothing was fitted to them. With an earlier build of VASP, no larger supercell and the atoms held, a blind test missed our pass mark on 20 donors, whose depths were 0.13 eV from measured ones on average (59% of the mean depth)."}, "values": {"host_band_gap_eV": 6.28, "stable_charges": [1, -1], "further_charges_may_be_stable": true, "transition_levels": [{"charges": "+1/-1", "above_valence_band_eV": 5.09, "below_conduction_band_eV": 1.19}]}}, "DD-RSH-CAM": {"method": {"name": "DD-RSH-CAM supercell at one k-point, with the atoms relaxed from where r²SCAN left them after a search in PBEsol, and corrected for its size, with r²SCAN's changes of energy in a larger supercell of 160 atoms", "program": "Our DFT code, after the semilocal runs in VASP 6.6.1, with our own scripts for the search, the relaxations and the size correction", "known_error": "As it's run here, 20 levels of single donors were 0.15 eV from measured ones on average, or 50% of their mean depth, and mostly too deep. The tests of the method as it's run here weren't blind: the calculation, and our rules for which values count, were refined after results on those cases had been seen, though nothing was fitted to them. With an earlier build of VASP, no larger supercell and the atoms held, a blind test missed our pass mark on 17 donors, whose depths were 0.19 eV from measured ones on average (79% of the mean depth)."}, "values": {"host_band_gap_eV": 8.08, "stable_charges": [1, -1], "further_charges_may_be_stable": true, "transition_levels": [{"charges": "+1/-1", "above_valence_band_eV": 6.39, "below_conduction_band_eV": 1.69}]}}}, "agreement": "The functionals r²SCAN, HSE06 and DD-RSH-CAM agree that this defect can turn positive (a donor level) or negative (an acceptor level), and that it is stable at a charge of +1 and −1. A level counts here however deep it is, and needn't dope the crystal. Further charges may be stable in each. The one level that can be compared is (+1/−1): r²SCAN, HSE06 and DD-RSH-CAM put it 80%, 81% and 79% of the way up their gaps, and differ by 2% of the gap. These results aren't independent: the hybrids start from r²SCAN's structures and spins, or from each other's, and try no other charge, and r²SCAN takes HSE06's band edges.", "formation_energy_from_the_elements_in_mid_gap": {"about": "The guest comes from its element at 0 K, and any atom that it replaces returns to its own, so no compound limits their chemical potentials. The Fermi level is in the middle of HSE06's gap, and each method has its own lowest charge there. The elements have r²SCAN's structures and magnetic orders in each method, but for weak moments and moves worth under 0.05 eV, and any change that r²SCAN found in a larger supercell is added in each. Unless it's noted otherwise, the r²SCAN and rev-vdW-DF2 values are VASP's, shifted by our DFT code's difference from it on single points in r²SCAN. The HSE06 value comes from the same code and supercells as its levels, with no dispersion forces. The rev-vdW-DF2 value comes from single points in VASP on r²SCAN's structures and spins, at each charge within 0.5 eV of the lowest in r²SCAN. HSE06's and rev-vdW-DF2's formation energies haven't been checked against measurements. The shift of VASP's values is 0.24 eV downwards.", "r²SCAN": {"program": "VASP, shifted towards our DFT code", "charge": 1, "energy_eV": 6.46}, "HSE06": {"program": "our DFT code", "charge": 1, "energy_eV": 6.11, "by_charge_with_fermi_level_at_valence_band_top_eV": {"+1": 2.97, "−1": 13.15}}, "rev-vdW-DF2": {"program": "VASP, shifted towards our DFT code", "charge": 1, "energy_eV": 6.07}, "agreement": {"on_the_sign": "they agree", "spread_eV": 0.39, "spread_as_percent_of_the_mean_size": 6}}, "explaining_quantities": {"about": "These are for the first supercell, and the charges that came out stable, except those whose energy is only an estimate. Each functional relaxes from the last one's structure, and stops once it's predicted to gain under 8 meV more (16 in r²SCAN, after its first step), so distances may be a few hundredths of an Å off its own minimum, or still the last one's. One k-point can split bonds that should be equal, by as much as 6% for a soft centre in a narrow gap, and so a splitting of that size doesn't show a real distortion. A guest's move off its site may be false too. Orbitals are Kohn–Sham ones at the supercell's one k-point, which misses the band edges, and count from that functional's own valence-band top with no correction for the cell's charge, so they aren't transition levels. The nearest atoms needn't all be bonded.", "host_band_edges_on_r²SCAN's_structure_with_the_mean_potentials_aligned": {"r²SCAN": {"valence_band_top_eV": 0.0, "conduction_band_bottom_eV": 5.12}, "HSE06": {"valence_band_top_eV": -0.83, "conduction_band_bottom_eV": 5.42}}, "host_static_permittivity_in_r²SCAN_principal_values": [11.2, 11.2, 11.2], "r²SCAN": {"moments_and_shares": "within VASP's atomic spheres", "nearest_atoms_of_the_replaced_atom_Å": {"O": [1.77, 1.77, 1.77, 1.77]}, "by_charge": {"+1": {"no_atom_moved_in_this_functional": true, "nearest_atoms_Å": {"O": [1.29, 1.3, 1.3, 2.54]}, "guest_off_its_site_Å": 0.57, "largest_move_of_a_host_atom_Å": 0.43, "the_cell's_moment_μB": 0, "highest_filled_orbital": {"eV": 0.53, "percent_on_the_guest": 0}, "lowest_empty_orbital": {"eV": 5.28, "percent_on_the_guest": 7}}, "-1": {"nearest_atoms_Å": {"O": [1.33, 1.33, 2.43], "Al": [2.29]}, "guest_off_its_site_Å": 1.26, "largest_move_of_a_host_atom_Å": 0.36, "the_cell's_moment_μB": 0, "highest_filled_orbital": {"eV": 1.96, "percent_on_the_guest": 30}, "lowest_empty_orbital": {"eV": 5.14, "percent_on_the_guest": 35}}}}, "HSE06": {"moments_and_shares": "Hirshfeld's and Voronoi's, in our DFT code", "nearest_atoms_of_the_replaced_atom_Å": {"O": [1.77, 1.77, 1.77, 1.77]}, "by_charge": {"+1": {"nearest_atoms_Å": {"O": [1.28, 1.29, 1.3, 2.59]}, "guest_off_its_site_Å": 0.58, "largest_move_of_a_host_atom_Å": 0.45, "the_cell's_moment_μB": 0, "highest_filled_orbital": {"eV": 0.54, "percent_on_the_guest": 1}, "lowest_empty_orbital": {"eV": 6.5, "percent_on_the_guest": 3}}, "-1": {"nearest_atoms_Å": {"O": [1.3, 1.32, 2.48], "Al": [2.27]}, "guest_off_its_site_Å": 1.29, "largest_move_of_a_host_atom_Å": 0.4, "the_cell's_moment_μB": 0, "highest_filled_orbital": {"eV": 2.13, "percent_on_the_guest": 38}, "lowest_empty_orbital": {"eV": 6.45, "percent_on_the_guest": 28}}}}, "DD-RSH-CAM": {"moments_and_shares": "Hirshfeld's and Voronoi's, in our DFT code", "nearest_atoms_of_the_replaced_atom_Å": {"O": [1.76, 1.76, 1.76, 1.76]}, "by_charge": {"+1": {"nearest_atoms_Å": {"O": [1.27, 1.28, 1.28, 2.65]}, "guest_off_its_site_Å": 0.61, "largest_move_of_a_host_atom_Å": 0.47, "the_cell's_moment_μB": 0, "highest_filled_orbital": {"eV": 0.56, "percent_on_the_guest": 1}, "lowest_empty_orbital": {"eV": 8.32, "percent_on_the_guest": 1}}, "-1": {"nearest_atoms_Å": {"O": [1.28, 1.31, 2.49], "Al": [2.23]}, "guest_off_its_site_Å": 1.33, "largest_move_of_a_host_atom_Å": 0.46, "the_cell's_moment_μB": 0, "highest_filled_orbital": {"eV": 2.44, "percent_on_the_guest": 40}, "lowest_empty_orbital": {"eV": 8.4, "percent_on_the_guest": 8}}}}}, "structure": {"host": {"relaxed_in": "r²SCAN", "relaxed_by": "our DFT code", "cell": {"a": 12.01}, "sites": [["Y", "24c", 0.125, 0, 0.25], ["Al", "16a", 0, 0, 0], ["Al", "24d", 0.375, 0, 0.25], ["O", "96h", 0.0307, 0.0504, 0.649]], "starting_structure": "a measured one from the Crystallography Open Database"}, "defect_in_r²SCAN": {"supercell_vectors_Å": [[6.005, 6.005, -6.005], [6.005, 6.005, 6.005], [6.005, -6.005, -6.005]], "the_16_nearest_atoms_from_the_guest_by_charge_Å": {"+1": [["O", 0.61, 0.24, 1.12], ["O", -1.08, 0.63, -0.34], ["O", 0.63, -0.76, -0.85], ["O", -1.55, -1.77, 0.95], ["Y", 2.77, -0.45, 0.24], ["O", 0.61, 1.38, -2.43], ["Al", 1.2, -0.39, -2.84], ["O", 2.44, 1.95, -0.13], ["Al", 1.24, 2.58, -1.28], ["O", 0.02, 3.19, -0.13], ["Al", -1.76, 2.67, 0.29], ["Y", -3.16, -0.52, 0.28], ["O", -1.15, 2.22, 2.03], ["Y", 1.25, 2.66, 1.72], ["O", -0.56, -0.8, -3.39], ["Y", -1.78, 1.06, -2.87]], "-1": [["O", 0.43, 0.45, -1.17], ["O", -1.31, -0.02, 0.23], ["Al", 0.98, -1.63, 1.28], ["O", 0.85, 1.92, 1.22], ["O", -0.15, -2.55, 0.19], ["O", 2.37, -1.27, 0.2], ["O", 0.4, -0.58, 2.6], ["Y", 2.45, 1.17, -0.06], ["Al", -1.92, -1.94, -0.19], ["Y", 1.15, -1.97, -1.64], ["O", -1.33, -1.52, -1.97], ["O", -1.77, 2.53, -0.91], ["Al", 1.08, 1.23, 2.9], ["Y", -3.28, 1.23, -0.2], ["Y", -1.91, -0.32, 2.96], ["Al", 1.06, 1.21, -3.23]]}}}, "notes": {"on all the methods": ["Charges from +1 to −1 were calculated, in a supercell of 80 atoms whose images lie 10.4 Å apart. There, at one mean-value k-point, away from Γ, VASP relaxed 67 defect structures with PBEsol, and then, with r²SCAN, the best at each charge that the defect held. A relaxation stops, often at its first step in the second functional, once it is predicted to gain under 4 meV more in the first or 8 meV in the second (16 after its first step), and that gain is counted. One that runs out of steps may have up to 50 meV left. The size correction (after Kumagai and Oba) uses a static permittivity of 11.2. Of the structures in PBEsol, 36 began from random distortions on the reported site, at charges of +1, 0 and −1. Where PBEsol left other forms near the best there, the lowest few were relaxed in r²SCAN too. Last, four in PBEsol began from the best structure of a nearby charge. That stage, with its finds carried to nearby charges, lowered the first supercell's own state by 0.20 eV at −1. Each of two sites of Al had its own search through the charges. The numbers here are for the site Al2, on which the defect costs least in r²SCAN, to within 0.05 eV, at a charge of −1.", "The levels on the other site are only for information, and are from r²SCAN's energies in the first supercell, counted from HSE06's valence-band top. On Al1 it costs 2.99 eV more in mid-gap, and has (+1/0) at 3.93 eV; (0/−1) at 5.28 eV.", "Only the nearest neighbours are listed, so longer bonds may be left out.", "An element's sites are numbered in the order in which the structure lists them.", "Every value leaves out spin–orbit coupling, which in r²SCAN hardly changes the host's gap.", "The host was relaxed with its symmetry kept. On a coarser k-mesh that both codes took, VASP's gap with the supercell's PAW files differs from our DFT code's in HSE06 by +0.012 eV (+0.2%).", "DD-RSH-CAM's share of exact exchange comes from the electronic permittivity in r²SCAN, and wasn't made self-consistent. Fitted to the screening in the random-phase approximation on r²SCAN's bands, its inverse range is 1.45 Å⁻¹.", "The search can still miss a lower structure. In 91 settled defects of a random sample, twelve further random starting structures at each charge that they held lowered the least energy at some Fermi level by over 0.1 eV in 11, in r²SCAN's first supercell. The median of those falls was 0.4 eV (17% of the gap), and the largest 1.9 eV. Counting unstable charges too, 27 of 424 states fell by over 0.1 eV. This record's values include no such further random structures.", "At a charge of −1, the stage with random starts replaced the search's earlier state, for a gain of under 0.5 eV. That earlier state didn't go on to any larger supercell or hybrid, where it could be the lower. ", "To scale any error here, 0.1 eV is 1.6% of this crystal's gap in HSE06. The tests and other runs of ours that the methods' notes cite mostly used earlier builds of the programs."], "on r²SCAN": ["Aligned by the mean electrostatic potential, HSE06's valence-band top lies 0.83 eV below r²SCAN's, and its conduction-band bottom 0.31 eV above r²SCAN's, whose gap is 5.12 eV with the supercell's settings. Unless it is said below, a deep level stays put while those edges move, so its depth changes by that edge's shift.", "With r²SCAN, VASP also relaxed the states that are stable or nearly so in a larger supercell, of 160 atoms whose images lie 12.0 Å apart, and corrected them likewise. That changed their energies by +0.05 eV at +1, +0.03 eV at 0 and −0.01 eV at −1. The results include those changes, while the structures and the relaxation that follows a capture are the first cell's. Any other charge takes the change of the nearest one that was repeated. Counting from the valence-band top, the first cell alone gave (+1/−1) at 5.00 eV.", "The level (+1/−1) takes more than one electron at once (negative U), and there the charge 0 lies 0.28 eV higher.", "At a charge of +1, it has 3 O at 1.30 Å, where Al had 4 O at 1.77 Å (of which 1 O is now 2.54 Å away), and lies 0.6 Å off the site. At a charge of −1, it has 2 O at 1.33 Å, where Al had 4 O at 1.77 Å (of which 2 O are now 2.43 to 3.22 Å away), and lies 1.3 Å off the site.", "At a charge of −1 the defect can capture a hole from the valence-band top, which frees 4.70 eV. The atoms then move, by 4.5 amu^½ Å in mass-weighted distance, and give 2.68 eV to phonons, so the emission peaks at 2.02 eV. Of that relaxation, 0.40 eV is the correction for the cell's size, mostly for the ions' polarisation beyond it. The motion and its forces are only those within the cell. By the forces that set off that motion, the phonons' mean energy is 62 meV, and so the Huang–Rhys factor is 43. That makes the band 0.96 eV wide at half its height in the cold, and 1.05 eV at 300 K. The two states' parabolas cross 0.38 eV up, which is the classical barrier to capture without light. Any error in HSE06's gap passes into these energies. This capture is at the level (0/−1), 4.70 eV above the valence-band top and 1.56 eV below the conduction-band bottom. That isn't among the levels above, since the state at a charge of 0 misses being stable by 0.28 eV where it comes nearest. In that state, with one unpaired electron and 56% of the atoms' spin on one C, it has 3 O at 1.38 Å, where Al had 4 O at 1.77 Å (of which 1 O is now 2.96 Å away), and lies 0.9 Å off the site. Stiff modes rule the phonons' mean energy, so the Huang–Rhys factor is a lower bound. The hole is taken from its band's edge, though by this method it first traps itself in this crystal, by 0.66 eV, which would lower the zero-phonon line by as much. In our tests of an earlier version of this method in GaN, emission peaks were 0.15 to 0.9 eV too low, or 4 to 26% of its gap.", "The search stops at a charge of −1, though the defect may have room for more electrons. So a level may be missing, and the formation energy too high where the Fermi level is high.", "O₂ is taken as no richer than at 1000 K and 1 bar, and all else is at 0 K. With the Fermi level less than 1.47 eV above the valence-band top its energy is below zero, so it would form until it had pushed the Fermi level back.", "HSE06 often makes so wide a gap too narrow, by a few tenths of an eV or, in the widest, by over 2 eV, so levels may lie further from one edge or both than is given, and one just inside the true gap may be missed. The edges' error also passes into the formation energies of charged states, and of those with a shallow or localised carrier.", "The chemical potentials rest on energies at 0 K in r²SCAN, by our DFT code, of the elements, the host and any competing phases, each relaxed within its symmetry and searched for lower magnetic states in small cells. Those phases were picked from lists of known and predicted crystals by earlier calculations and learned potentials' estimates, so one may have been missed. Unmeasured cells that seem to be only the host with a little of the guest weren't counted.", "The potentials depend on a compound of which our lists have no measured structure. If it isn't really so stable, the defect would usually cost less."], "on HSE06": ["Our DFT code then relaxed the perfect cell and three of the defect's structures in HSE06, on the same lattice. The perfect cell's atoms moved by up to 0.01 Å, which gained 0.02 eV, and the defect's structures were given the same moves beforehand. The valence-band top and the gap of 6.28 eV are HSE06's by our DFT code for the crystal's own cell, whose atoms were relaxed likewise, but on a k-mesh and with its symmetry kept. That widened the gap by 0.03 eV.", "At each structure's end our DFT code searched for a lower electronic state, with the net spin free. The atoms were held in that search, so it can miss a state that is lower only once they have moved. For the states that count it found none more than 0.03 eV lower.", "With r²SCAN, VASP also relaxed the states that are stable or nearly so in a larger supercell, of 160 atoms whose images lie 12.0 Å apart, and corrected them likewise. That changed their energies by +0.05 eV at +1, +0.03 eV at 0 and −0.01 eV at −1. HSE06 wasn't run in that cell, and its energies at those charges are given the same changes. Any other charge takes the change of the nearest one that was repeated.", "As the Fermi level rises through the gap, the defect's charge goes from +1 to −1. (+1/−1) lies 5.09 eV above the valence-band top and 1.19 eV below the conduction-band bottom. It takes more than one electron at once (negative U), and there the charge 0 lies 0.37 eV higher.", "Counting from the valence-band top, the study from r²SCAN's energies, in HSE06's gap of 6.25 eV on r²SCAN's structure, has (+1/−1) at 4.98 eV.", "At a charge of +1, it has 3 O at 1.29 Å, where Al had 4 O at 1.77 Å (of which 1 O is now 2.59 Å away), and lies 0.6 Å off the site. At a charge of −1, it has 2 O at 1.31 Å, where Al had 4 O at 1.77 Å (of which 2 O are now 2.48 to 3.25 Å away), and lies 1.3 Å off the site.", "The defect's own relaxation in HSE06 gained 0.02 eV at +1, 0.02 eV at 0 and 0.05 eV at −1.", "The following capture's numbers are only for information, and aren't settled, since one of its two states isn't counted as stable. At a charge of −1 the defect can capture a hole from the valence-band top, which frees 4.72 eV. The atoms then move, by 4.7 amu^½ Å in mass-weighted distance, and give 2.95 eV to phonons, so the emission peaks at 1.77 eV. Of that relaxation, 0.40 eV is the correction for the cell's size, mostly for the ions' polarisation beyond it. The motion and its forces are only those within the cell. By the forces that set off that motion, the phonons' mean energy is 72 meV, and so the Huang–Rhys factor is 41. That makes the band 1.09 eV wide at half its height in the cold, and 1.15 eV at 300 K. The two states' parabolas cross 0.27 eV up, which is the classical barrier to capture without light. Any error in HSE06's gap passes into these energies. This capture is at the level (0/−1), 4.72 eV above the valence-band top and 1.57 eV below the conduction-band bottom. That isn't among the levels above, since the state at a charge of 0 misses being stable by 0.37 eV where it comes nearest. In that state, with one unpaired electron and 45% of the atoms' spin on one C, it has 3 O at 1.37 Å, where Al had 4 O at 1.77 Å (of which 1 O is now 2.98 Å away), and lies 0.9 Å off the site.", "The search stops at a charge of −1, though the defect may have room for more electrons. So a level may be missing where the Fermi level is high.", "HSE06 often makes so wide a gap too narrow, by a few tenths of an eV or, in the widest, by over 2 eV, so levels may lie further from one edge or both than is given, and one just inside the true gap may be missed."], "on DD-RSH-CAM": ["Our DFT code then relaxed the perfect cell and three of the defect's structures in DD-RSH-CAM, on the same lattice. The perfect cell's atoms moved by up to 0.02 Å, which gained 0.08 eV, and the defect's structures were given the same moves beforehand. The valence-band top and the gap of 8.08 eV are DD-RSH-CAM's by our DFT code for the crystal's own cell, whose atoms were relaxed likewise, but on a k-mesh and with its symmetry kept. That widened the gap by 0.01 eV. DD-RSH-CAM's share of exact exchange falls from 100% at short range to 29% at long range, which is the inverse of the crystal's electronic permittivity, and is half way between at 0.3 Å.", "At each structure's end our DFT code searched for a lower electronic state, with the net spin free. The atoms were held in that search, so it can miss a state that is lower only once they have moved. For the states that count it found none more than 0.03 eV lower.", "With r²SCAN, VASP also relaxed the states that are stable or nearly so in a larger supercell, of 160 atoms whose images lie 12.0 Å apart, and corrected them likewise. That changed their energies by +0.05 eV at +1, +0.03 eV at 0 and −0.01 eV at −1. DD-RSH-CAM wasn't run in that cell, and its energies at those charges are given the same changes. Any other charge takes the change of the nearest one that was repeated.", "As the Fermi level rises through the gap, the defect's charge goes from +1 to −1. (+1/−1) lies 6.39 eV above the valence-band top and 1.69 eV below the conduction-band bottom. It takes more than one electron at once (negative U), and there the charge 0 lies 0.46 eV higher.", "Counting from the valence-band top, the study from r²SCAN's energies, in HSE06's gap of 6.3 eV, has (+1/−1) at 4.98 eV. That puts (+1/−1) 1.28 eV below HSE06's conduction-band bottom.", "At a charge of +1, it has 3 O at 1.27 Å, where Al had 4 O at 1.76 Å (of which 1 O is now 2.65 Å away), and lies 0.6 Å off the site. At a charge of −1, it has 2 O at 1.28 to 1.31 Å, where Al had 4 O at 1.76 Å (of which 2 O are now 2.53 to 3.30 Å away), and lies 1.3 Å off the site.", "The defect's own relaxation in DD-RSH-CAM gained 0.09 eV at +1, 0.06 eV at 0 and 0.16 eV at −1.", "The following capture's numbers are only for information, and aren't settled, since one of its two states isn't counted as stable. At a charge of −1 the defect can capture a hole from the valence-band top, which frees 5.93 eV. The atoms then move, by 5.0 amu^½ Å in mass-weighted distance, and give 3.10 eV to phonons, so the emission peaks at 2.83 eV. Of that relaxation, 0.41 eV is the correction for the cell's size, mostly for the ions' polarisation beyond it. The motion and its forces are only those within the cell. By the forces that set off that motion, the phonons' mean energy is 80 meV, and so the Huang–Rhys factor is 39. That makes the band 1.18 eV wide at half its height in the cold, and 1.23 eV at 300 K. The two states' parabolas cross 0.65 eV up, which is the classical barrier to capture without light. Any error in DD-RSH-CAM's gap passes into these energies. This capture is at the level (0/−1), 5.93 eV above the valence-band top and 2.15 eV below the conduction-band bottom. That isn't among the levels above, since the state at a charge of 0 misses being stable by 0.46 eV where it comes nearest. In that state, with one unpaired electron and 47% of the atoms' spin on one C, it has 3 O at 1.36 Å, where Al had 4 O at 1.76 Å (of which 1 O is now 3.04 Å away), and lies 1.0 Å off the site.", "The search stops at a charge of −1, though the defect may have room for more electrons. So a level may be missing where the Fermi level is high.", "In our tests on oxides of Zn, Cd or main-group metals, DD-RSH-CAM's gap was usually wider than the measured one, in nine of them by 0.7 eV on average. So this gap may be too wide, and levels may lie nearer one edge or both than is given."]}, "run_times": ["HSE06 single point, with a search for lower states, in our DFT code (80 atoms): 19 s on one H200.", "HSE06 relaxation, with a search for lower states, in our DFT code (80 atoms): 14 s on one H100.", "HSE06 band edges of the host in our DFT code (80 atoms): 66 s on 16 vCPUs (AMD EPYC).", "HSE06 relaxation of the host's own cell in our DFT code (80 atoms): 94 s on 8 vCPUs (AMD EPYC).", "HSE06 band edges of the host in our DFT code (80 atoms): 434 s on 8 vCPUs (Intel Xeon).", "HSE06 relaxation, with a search for lower states, in our DFT code, 4 runs (80 atoms): 371 to 1,287 s each on 8 vCPUs (AMD EPYC, Intel Xeon).", "DD-RSH-CAM single point, with a search for lower states, in our DFT code (80 atoms): 29 s on one H200.", "DD-RSH-CAM relaxation, with a search for lower states, in our DFT code (80 atoms): 17 s on one H200.", "DD-RSH-CAM band edges of the host in our DFT code (80 atoms): 80 s on 16 vCPUs (AMD EPYC).", "DD-RSH-CAM relaxation of the host's own cell in our DFT code (80 atoms): 570 s on 8 vCPUs (Intel Xeon).", "DD-RSH-CAM band edges of the host in our DFT code (80 atoms): 540 s on 8 vCPUs (Intel Xeon).", "DD-RSH-CAM relaxation, with a search for lower states, in our DFT code, 4 runs (80 atoms): 890 to 2,276 s each on 8 vCPUs (Intel Xeon).", "HSE06 single point, with a search for lower states, in our DFT code (80 atoms): 433 s on 8 vCPUs (Intel Xeon).", "DD-RSH-CAM single point, with a search for lower states, in our DFT code (80 atoms): 1,376 s on 8 vCPUs (Intel Xeon).", "HSE06 single point of a reference in our DFT code, 2 runs (1 to 4 atoms): 11 to 24 s each on 8 vCPUs (AMD EPYC).", "r²SCAN single point, with a search for lower states, in our DFT code, 3 runs (80 atoms): 51 to 236 s each on 8 vCPUs (Intel Xeon).", "r²SCAN single point of a reference in our DFT code, 2 runs (1 to 4 atoms): 3 to 4 s each on 8 vCPUs (AMD EPYC).", "G₀W₀ of the host in our DFT code (80 atoms): 156 s on 16 vCPUs (Intel Xeon).", "G₀W₀ of a doped supercell in our DFT code, 2 runs (80 atoms): 142 to 146 s each on 16 vCPUs (Intel Xeon)."]}